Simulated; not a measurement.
{"material": "amorphous SiO₂/largely crystalline HfO₂ with an oxide layer of In, at 3.6×10¹⁴ cations/cm²", "family": "thinner and thicker dipole layers between amorphous silica and largely crystalline hafnia", "design": {"dopant": "In", "codopant": null, "share": 50, "cations": 4}, "added_cations_1e14_per_cm2": {"In": 3.63}, "method": "Learned potentials made this structure. NEP89 quenched the two films, and PET-MAD relaxed them, and then, with every mass set to 25 u, melted the middle of the stack at 5000 K, held it at 3200 K for 4.5 ps, cooled it to 1400 K in 9 ps and then to 100 K, and relaxed it. r²SCAN at 500 eV (PAW, Γ point, dipole correction) then relaxed it for up to 12 steps, towards 0.12 eV/Å. Atoms tagged 0 stayed where the potentials put them, and those tagged 2 moved as one body. The undoped stacks' and crystalline oxides' values were calculated beforehand in the DFT code, with the same PAW files. A threshold shift is the vacuum step of a blank, which is the same stack with a layer of HfO₂, less this stack's. The blank's layer has as many cations as this one. What HSE06 adds to the blank is taken from a blank with eight. No cell was tested for whether bonds still join the silica to the hafnia.", "check_against_measurements": "At this dose the method failed its check. With La, Al and Y, mean shifts from the blank were 0.165 V off, where predicting no shift gives 0.166, though the three came out in the measured order. From the stack with no layer, which wasn't the check's zero, they were 0.05 V off. The measured values were interpolated or scaled from other doses, and the other elements and quantities are unchecked at this one. No measured shift was compared for In.", "limits": "There is no silicon channel, gate metal or fixed charge, and the layer was put at the interface by hand. The potentials have no explicit long-range electrostatics. PET-MAD's energies favour large dipoles more than r²SCAN's do, so it probably exaggerates differences between layers. The slab's free faces can set its gap. The melt's height is fixed by an assumed volume for each oxide, which the added thickness mostly repeats.", "note": "This is one small glass. Its step scatters from glass to glass by 0.6 to 1.2 V, depending on the layer, so only the mean of many is a prediction. A state's shares are as the DFT code divides it among the atoms, and another division would give other shares.", "zero_of_the_shifts": "The blank only adds HfO₂ to HfO₂, which should shift nothing, yet its vacuum step lies 0.21 ± 0.05 V from that of the stack with no layer, for an unknown cause. So the zero of these shifts is unsure by about that much, and those from the blank were mostly more negative than the measured ones. This layer's mean shift is negative from the blank and positive from the stack with no layer, so the calculation doesn't show which way it moves a threshold.", "threshold_shift_of_all_cells_V": {"mean": -0.152, "standard_error": 0.062, "cells": 127, "mean_from_the_stack_with_no_layer": 0.06}, "r2SCAN": {"vacuum_step_hafnia_less_silica_eV": -1.89, "slab_gap_eV": 3.242, "highest_filled_state_shares": {"O": 0.96, "Si": 0.04, "Hf": 0.0, "In": 0.0}, "lowest_empty_state_shares": {"O": 0.49, "Si": 0.02, "Hf": 0.1, "In": 0.4}, "threshold_shift_V": 0.38, "largest_force_left_eV_per_angstrom": 0.892, "dopants": {"In": {"effective_coordination_number": 4.95, "oxygen_bond_angstrom": 2.14, "share_of_its_oxygens_on_Si": 0.28, "share_of_its_oxygens_on_Hf": 0.83}}, "Si_O_Si_bridges": 43, "oxygens_on_one_Si": 10, "O_O_bonds": 0}, "structure_from_the_learned_potentials": {"cell_angstrom": [10.5, 10.5, 28.0], "elements": "O O O O O O Si O Si Si Si O O O O O Si Si Si O O O O O O Si Si Si O O O Si O O O O Si O O O O Si O O O O Si Si O O Si Si O O Si O O O O O Si Si Si Si O O O Si O O O Si O O Hf O O Hf O Hf O O O Hf O Hf O O O O Hf O Hf Hf Hf Hf O O O O O O Hf O O O Hf O Hf O O O O Hf O O Hf Hf O O O Hf O O Hf O Hf O O O Hf Hf O O O Hf Hf O O O O Hf O O In In O O In In O O O O", "tags": "1011100110110100010100100110001000010111100100001000111100111110010101012111221222212211122121112112112221111211222212122112211221112212211122211111111111", "positions_angstrom": [[7.812, 2.694, 9.986], [5.072, 6.774, 6.68], [5.405, 3.935, 10.038], [9.11, 5.93, 12.979], [3.613, 10.112, 12.971], [7.881, 7.636, 6.342], [1.552, 8.604, 6.685], [7.264, 8.004, 10.98], [4.286, 5.106, 9.898], [4.148, 9.952, 6.518], [7.041, 9.6, 11.208], [5.062, 6.523, 10.265], [2.979, 3.093, 6.587], [3.987, 5.584, 12.531], [3.766, 5.393, 8.409], [9.77, 1.144, 8.774], [4.413, 2.364, 6.818], [4.578, 6.486, 13.745], [8.202, 1.289, 9.178], [2.952, 4.502, 10.682], [1.189, 4.68, 8.169], [5.832, 3.13, 6.51], [6.493, 9.886, 15.358], [2.469, 7.542, 7.55], [9.342, 5.638, 5.621], [1.077, 8.17, 10.606], [4.445, 0.416, 11.833], [9.357, 4.074, 6.068], [6.7, 7.83, 8.534], [0.802, 9.751, 7.548], [1.267, 6.873, 9.645], [0.252, 5.694, 9.03], [4.373, 0.968, 5.97], [9.897, 6.681, 8.029], [2.63, 5.498, 6.086], [7.417, 5.51, 9.968], [3.447, 0.871, 8.972], [5.471, 9.876, 11.119], [0.7, 9.655, 10.028], [6.952, 4.016, 12.169], [10.343, 7.642, 11.546], [7.42, 2.819, 6.79], [1.883, 1.278, 8.788], [1.18, 5.488, 12.456], [0.444, 3.66, 5.98], [4.423, 2.023, 8.407], [1.805, 4.212, 6.712], [0.62, 0.262, 8.788], [6.1, 7.03, 13.583], [3.784, 10.035, 8.11], [9.432, 7.019, 6.489], [6.34, 7.835, 6.956], [5.13, 1.644, 12.556], [10.053, 5.182, 10.42], [6.611, 6.938, 9.924], [2.466, 8.237, 11.469], [8.34, 2.939, 5.382], [7.462, 1.465, 7.723], [3.493, 7.688, 13.926], [3.52, 0.806, 10.572], [2.591, 4.739, 12.252], [10.249, 6.042, 11.842], [2.659, 8.809, 12.984], [3.541, 6.37, 7.135], [8.438, 3.956, 7.466], [7.795, 0.006, 10.076], [2.795, 9.296, 5.812], [6.968, 4.004, 10.547], [5.598, 9.187, 6.392], [7.464, 10.025, 12.714], [0.24, 7.899, 5.946], [7.733, 10.005, 14.307], [8.117, 3.123, 20.6], [6.355, 2.703, 15.06], [0.289, 7.991, 17.418], [1.619, 3.444, 17.309], [8.116, 10.124, 20.6], [4.278, 1.369, 21.097], [6.888, 6.936, 16.308], [1.613, 6.618, 22.192], [8.16, 1.371, 22.557], [0.145, 6.62, 20.798], [0.144, 3.12, 20.8], [7.542, 2.878, 18.541], [2.907, 4.869, 22.568], [1.613, 3.118, 22.193], [1.227, 8.633, 15.882], [5.535, 3.218, 17.56], [9.446, 4.988, 18.97], [8.16, 4.871, 22.555], [6.867, 3.118, 22.187], [4.365, 8.304, 18.892], [9.53, 4.869, 21.084], [3.497, 3.089, 18.123], [1.835, 2.866, 15.177], [8.371, 10.184, 18.414], [0.467, 1.369, 22.613], [10.493, 3.825, 15.243], [9.67, 9.789, 16.938], [5.72, 1.368, 22.618], [8.758, 0.777, 14.61], [6.999, 8.545, 18.296], [1.613, 10.118, 22.193], [0.466, 4.87, 22.614], [2.866, 6.622, 20.611], [3.854, 4.881, 18.962], [6.005, 4.967, 16.417], [8.742, 3.272, 17.063], [7.907, 6.716, 14.346], [0.143, 10.118, 20.801], [4.306, 10.001, 16.769], [9.424, 6.483, 16.829], [5.391, 10.119, 20.805], [6.867, 6.618, 22.186], [2.908, 1.372, 22.569], [5.72, 8.368, 22.618], [10.415, 4.624, 17.233], [9.53, 1.369, 21.085], [6.92, 1.02, 17.822], [2.865, 3.123, 20.61], [8.118, 6.623, 20.6], [3.071, 6.687, 18.478], [1.19, 9.278, 13.425], [2.908, 8.371, 22.566], [4.279, 8.368, 21.095], [9.406, 8.279, 18.991], [8.061, 6.668, 18.394], [5.72, 4.868, 22.618], [8.159, 8.37, 22.554], [8.728, 8.681, 14.521], [5.508, 8.372, 17.009], [0.113, 9.929, 14.938], [0.466, 8.368, 22.615], [5.391, 3.119, 20.805], [4.474, 6.599, 16.974], [6.867, 10.118, 22.187], [9.531, 8.369, 21.084], [1.81, 8.449, 18.608], [3.904, 1.356, 18.944], [6.923, 5.047, 18.294], [5.392, 6.618, 20.803], [4.278, 4.868, 21.096], [2.865, 10.125, 20.61], [4.748, 5.175, 14.779], [8.513, 2.899, 15.0], [3.103, 10.021, 18.472], [9.115, 1.446, 19.03], [2.666, 3.528, 13.364], [5.434, 1.204, 16.22], [5.354, 3.469, 13.336], [1.074, 1.143, 15.084], [1.363, 6.118, 17.573], [3.575, 2.385, 16.137], [7.611, 4.884, 15.121]]}, "structure_after_r2SCAN": {"cell_angstrom": [10.5, 10.5, 28.0], "elements": "O O O O O O Si O Si Si Si O O O O O Si Si Si O O O O O O Si Si Si O O O Si O O O O Si O O O O Si O O O O Si Si O O Si Si O O Si O O O O O Si Si Si Si O O O Si O O O Si O O Hf O O Hf O Hf O O O Hf O Hf O O O O Hf O Hf Hf Hf Hf O O O O O O Hf O O O Hf O Hf O O O O Hf O O Hf Hf O O O Hf O O Hf O Hf O O O Hf Hf O O O Hf Hf O O O O Hf O O In In O O In In O O O O", "tags": "1011100110110100010100100110001000010111100100001000111100111110010101012111221222212211122121112112112221111211222212122112211221112212211122211111111111", "positions_angstrom": [[7.916, 2.715, 9.961], [5.072, 6.774, 6.68], [5.554, 3.946, 9.905], [9.352, 5.809, 13.036], [3.53, 10.095, 12.983], [7.881, 7.636, 6.342], [1.552, 8.604, 6.685], [7.319, 8.025, 10.967], [4.415, 5.1, 9.834], [4.148, 9.952, 6.518], [7.064, 9.611, 11.226], [5.159, 6.513, 10.228], [2.979, 3.093, 6.587], [4.254, 5.611, 12.482], [3.766, 5.393, 8.409], [9.77, 1.144, 8.774], [4.413, 2.364, 6.818], [4.856, 6.431, 13.749], [8.202, 1.289, 9.178], [3.118, 4.513, 10.652], [1.189, 4.68, 8.169], [5.832, 3.13, 6.51], [6.939, 9.899, 15.342], [2.469, 7.542, 7.55], [9.342, 5.638, 5.621], [1.115, 8.172, 10.607], [4.411, 0.386, 11.867], [9.357, 4.074, 6.068], [6.7, 7.83, 8.534], [0.802, 9.751, 7.548], [1.27, 6.889, 9.628], [0.252, 5.694, 9.03], [4.373, 0.968, 5.97], [9.897, 6.681, 8.029], [2.63, 5.498, 6.086], [7.544, 5.552, 9.925], [3.447, 0.871, 8.972], [5.486, 9.841, 11.242], [0.725, 9.658, 10.038], [7.078, 4.046, 12.089], [10.401, 7.626, 11.562], [7.42, 2.819, 6.79], [1.883, 1.278, 8.788], [1.415, 5.587, 12.412], [0.444, 3.66, 5.98], [4.423, 2.023, 8.407], [1.805, 4.212, 6.712], [0.62, 0.262, 8.788], [6.376, 6.993, 13.735], [3.784, 10.035, 8.11], [9.432, 7.019, 6.489], [6.34, 7.835, 6.956], [5.002, 1.661, 12.576], [10.153, 5.153, 10.455], [6.697, 6.952, 9.911], [2.507, 8.223, 11.473], [8.34, 2.939, 5.382], [7.462, 1.465, 7.723], [3.753, 7.622, 13.895], [3.541, 0.751, 10.561], [2.822, 4.838, 12.196], [10.424, 6.021, 11.857], [2.788, 8.655, 13.017], [3.541, 6.37, 7.135], [8.438, 3.956, 7.466], [7.75, 0.041, 10.084], [2.795, 9.296, 5.812], [7.091, 4.043, 10.478], [5.598, 9.187, 6.392], [7.572, 10.014, 12.689], [0.24, 7.899, 5.946], [8.112, 10.018, 14.214], [8.542, 3.194, 20.325], [6.805, 2.398, 14.653], [0.712, 8.112, 17.222], [1.97, 3.563, 17.107], [8.542, 10.195, 20.326], [4.704, 1.44, 20.822], [7.298, 7.002, 16.363], [2.038, 6.689, 21.917], [8.586, 1.442, 22.282], [0.57, 6.691, 20.523], [0.569, 3.191, 20.525], [7.944, 2.955, 18.299], [3.333, 4.94, 22.293], [2.039, 3.189, 21.918], [1.867, 9.536, 16.319], [5.92, 3.269, 17.271], [9.901, 5.135, 18.68], [8.586, 4.941, 22.28], [7.293, 3.188, 21.912], [4.665, 8.4, 18.638], [9.956, 4.94, 20.81], [3.84, 3.134, 17.888], [2.166, 2.941, 14.99], [8.697, 10.256, 18.186], [0.892, 1.439, 22.338], [10.805, 3.878, 15.011], [9.881, 9.741, 16.66], [6.146, 1.438, 22.343], [9.173, 0.785, 14.42], [7.353, 8.645, 18.233], [2.039, 10.188, 21.918], [0.892, 4.941, 22.339], [3.292, 6.693, 20.336], [4.307, 4.972, 18.619], [6.2, 5.162, 16.427], [9.156, 3.328, 16.843], [8.27, 6.722, 14.414], [0.568, 10.189, 20.527], [4.702, 10.104, 16.581], [9.798, 6.589, 16.471], [5.817, 10.189, 20.53], [7.292, 6.688, 21.911], [3.333, 1.443, 22.294], [6.145, 8.438, 22.343], [10.792, 4.74, 16.913], [9.956, 1.44, 20.81], [7.275, 1.1, 17.654], [3.291, 3.194, 20.335], [8.543, 6.693, 20.325], [3.416, 6.775, 18.224], [1.343, 8.8, 13.716], [3.334, 8.442, 22.292], [4.705, 8.439, 20.82], [9.838, 8.312, 18.718], [8.459, 6.736, 18.148], [6.146, 4.939, 22.343], [8.585, 8.441, 22.28], [9.057, 8.675, 14.363], [5.903, 8.521, 16.877], [0.468, 10.114, 14.892], [0.891, 8.438, 22.34], [5.817, 3.189, 20.53], [4.811, 6.789, 16.691], [7.293, 10.188, 21.912], [9.956, 8.439, 20.81], [2.113, 8.379, 18.57], [4.216, 1.399, 18.674], [7.323, 5.076, 18.198], [5.817, 6.688, 20.528], [4.704, 4.939, 20.822], [3.291, 10.195, 20.336], [4.953, 5.067, 14.742], [8.804, 2.976, 14.777], [3.279, 10.084, 18.109], [9.545, 1.492, 18.758], [2.894, 3.61, 13.254], [5.791, 1.273, 16.043], [5.578, 3.418, 13.3], [1.397, 1.27, 14.558], [1.777, 6.284, 17.139], [3.894, 2.397, 15.937], [7.739, 4.875, 15.126]]}, "run_times": ["melt and quench of 2 cells with the learned potential PET-MAD, 64 runs (154 atoms): 1,990 to 5,156 s each on 4 vCPUs (AMD EPYC, Intel Xeon).", "r²SCAN relaxation, 127 runs (154 atoms): 94 to 569 s each on 16 vCPUs (AMD EPYC, Intel Xeon).", "HSE06 single point, 4 runs (154 atoms): 332 to 412 s each on 16 vCPUs (AMD EPYC)."]}